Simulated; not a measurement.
{"formula": "K3AlP2", "space_group": "P-1", "property": "point defect", "of": {"defect": "Si on Al's site", "site": ["Al", "2i", 0.3434, 0.6114, 0.9904]}, "method": {"name": "r²SCAN+rVV10 supercell at one k-point, searched from several starting structures in PBEsol, corrected for its size, and set against HSE06's band edges", "program": "VASP 6.6.1, with our DFT code for the band edges and the permittivity, and pydefect 0.10.1 for the correction"}, "notes": ["Charges from +1 to −1 were calculated, in a supercell of 96 atoms whose images lie 12.3 Å apart. There, at one mean-value k-point, away from Γ, VASP relaxed 13 defect structures with PBEsol, and then, with r²SCAN+rVV10, the best at each charge that the defect held. A relaxation stops, often at its first step in the second functional, once it is predicted to gain under 4 meV more in the first or 8 meV in the second, and that gain is counted. One that runs out of steps may have up to 50 meV left. The size correction (after Kumagai and Oba) uses a static permittivity of 8.7 to 13.0 by axis. Of three sites it is on the one that is lowest at a charge of +1, by 0.05 and 0.53 eV in PBEsol. Its other charges were started only there, and on another site its levels may differ. Of the four sites that Al has, only three were calculated."], "caution": "Some of these results are doubtful; see the notes after them.", "values": {"host_band_gap_eV": 1.41, "stable_charges": [1, 0], "further_charges_may_be_stable": true, "transition_levels": [{"charges": "+1/0", "above_valence_band_eV": 1.27, "below_conduction_band_eV": 0.13}], "formation_energy_with_fermi_level_at_valence_band_top_eV": {"+1": -0.73, "0": 0.55, "-1": 2.22}, "formation_energy_with_fermi_level_in_mid_gap_eV": -0.02, "growth_for_these_energies": {"favours_the_defect": "most", "chemical_potentials_from_elements_at_0_K_eV": {"Si": -0.18, "Al": -0.64}, "in_equilibrium_with": ["solid K₃Al₂P₃ (structure by analogy)", "solid KSi from the Materials Project", "solid K₅SiP₃ (structure by analogy)"]}, "unpaired_electrons": {"+1": 0, "0": 1}}, "structure": {"cell": {"a": 8.789, "b": 11.744, "c": 15.141, "alpha": 72.58, "beta": 73.25, "gamma": 71.86}, "sites": [["K", "2i", 0.0134, 0.3792, 0.0851], ["K", "2i", 0.0092, 0.425, 0.6597], ["K", "2i", 0.0367, 0.0813, 0.2432], ["K", "2i", 0.1552, 0.0842, 0.807], ["K", "2i", 0.1785, 0.9197, 0.4719], ["K", "2i", 0.2809, 0.2485, 0.8818], ["K", "2i", 0.31, 0.7624, 0.1821], ["K", "2i", 0.3222, 0.398, 0.194], ["K", "2i", 0.326, 0.6217, 0.482], ["K", "2i", 0.3371, 0.573, 0.7448], ["K", "2i", 0.4642, 0.9004, 0.6504], ["K", "2i", 0.4796, 0.1075, 0.0874], ["Al", "2i", 0.0927, 0.8574, 0.9912], ["Al", "2i", 0.1399, 0.2669, 0.4462], ["Al", "2i", 0.3434, 0.6114, 0.9904], ["Al", "2i", 0.3491, 0.2213, 0.5748], ["P", "2i", 0.0126, 0.7072, 0.6568], ["P", "2i", 0.0911, 0.6615, 0.1056], ["P", "2i", 0.1363, 0.1286, 0.5918], ["P", "2i", 0.1722, 0.0128, 0.0377], ["P", "2i", 0.2805, 0.7803, 0.8576], ["P", "2i", 0.3422, 0.3688, 0.4307], ["P", "2i", 0.406, 0.4092, 0.9604], ["P", "2i", 0.4954, 0.828, 0.318]], "relaxed_in": "r²SCAN+rVV10", "starting_structure": "a measured one from the Crystallography Open Database"}, "ground_state": {"method": "r²SCAN+rVV10", "program": "our DFT code", "energy_above_hull_meV_per_atom": 0, "magnetic_order": "none"}, "notes_on_the_results": {"notes": ["Aligned by the mean electrostatic potential, HSE06's valence-band top lies 0.29 eV below r²SCAN+rVV10's, and its conduction-band bottom 0.11 eV above r²SCAN+rVV10's, whose gap is 1.01 eV with the supercell's settings. Unless it is said below, a deep level stays put while those edges move, so its depth changes by that edge's shift.", "No negative state was found to be stable in the gap (though the crossing (0/−1) lies only 0.26 eV inside the conduction band).", "At a charge of +1, it has 4 P at 2.29 Å, where Al had 4 P at 2.42 to 2.44 Å. At a charge of 0, with one unpaired electron and 43% of the atoms' spin on two K and two Al, it has 4 P at 2.29 Å, where Al had 4 P at 2.42 to 2.44 Å.", "At a charge of −1 at least one starting structure didn't settle, or rearranged the whole cell, and is left out. At a charge of −1 the extra electrons spread widely from each of the search's usual starting structures that settled in PBEsol, whose conduction band lies too low. So four distorted starting structures were relaxed again at a k-point where that band lies 0.33 eV higher. None gave a settled structure with those electrons localised in the gap. A DX centre isn't ruled out.", "With the Fermi level less than 0.73 eV above the valence-band top its energy is below zero, so it would form until it had pushed the Fermi level back.", "At a charge of −1, where it isn't stable, the last carriers may be the band's own, which only so small a cell holds near the defect. Only the nearest neighbours are listed, so longer bonds may be left out.", "The remaining notes are on the crystal's structure and ground state.", "An estimate puts this formula's other structure higher. It rests on a stored DFT result in our DFT code's r²SCAN, shifted by a fit to the scale of our DFT code's r²SCAN+rVV10. Only the shift depends on a structure that a learned potential relaxed.", "At its size, the gap in r²SCAN+rVV10 is typically 20 to 40% too narrow, by our tests, and can be under half the real one."], "on_the_method": {"known_error": "Twenty donors' levels were 0.15 eV from measured ones on average, but the seven deeper than 0.1 eV were 0.4 off and the worst 1.4; formation energies were 0.5 eV off for Schottky and Frenkel pairs, nearly all in halides, and a like calculation of neutral oxygen vacancies was 0.8 eV off."}}, "run_times": {"this_property": ["Our DFT code, r²SCAN single point, 2 runs (48 atoms): 13 s (8 k-points) and 27 s (32 k-points) on 16 vCPUs (AMD EPYC).", "Our DFT code, r²SCAN single point with band energies, 3 runs (48 atoms): from 16 s (8 k-points, bands at 7 k-points) to 35 s (8 k-points, bands at 40 k-points) on 16 vCPUs, summing to 72 s.", "Our DFT code, HSE06 single point (48 atoms, 4 k-points): 3.8 min on 32 vCPUs (Intel Xeon).", "Our DFT code, r²SCAN DFPT Γ-point phonons, permittivity and Born charges with their ground state (48 atoms, 18 k-points, further k-points of its own for the field's response): 13 min on 16 vCPUs (Intel Xeon).", "pydefect, finite-size charge corrections, 12 runs: 2 to 3 s each on 4 vCPUs, summing to 26 s.", "Its runs, timed or not, include those on the perfect crystal, and any on an element, but not those behind its hull of competing phases."]}}